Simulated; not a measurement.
{"formula": "Li3Y2ScS6", "space_group": "C2/m", "property": "orbital make-up of the electronic states", "method": {"name": "r²SCAN, with Löwdin's projections of the states", "program": "our DFT code", "known_error": "In our tests on 61 crystals, our DFT code and VASP agreed within 0.05 eV on a centre and 1 point on a share nine times in ten, but another choice of orbitals often changes a share by 10 to 60% of itself, and typically moves a centre by 0.1 eV, or by 0.3 for an early metal's d and 0.7 for a metal's p."}, "notes": ["Our DFT code projects the states on free atoms' orbitals, made orthogonal by Löwdin's method, and our own script averages over energy, so counts and shares are approximate.", "A shell's centre is the mean energy of the middle 80% of its filled states, over all its element's atoms, and its marks are the means around their 10% and 90% points. Its count includes its share of the bonds, so a formally empty shell has one too.", "Energies are from the valence-band top, and states are counted down to −17 eV. A shell may have gaps between its marks, so its centre is a mean and needn't be a level. Weight in a distant band can pull a mark far out, and the centre too.", "The shares of the highest filled and the lowest empty state are means over any states that are degenerate with them. Those within 0.3 eV can differ, since a flatter band nearby can outweigh that state.", "The rest of the states lies in shells that aren't named, such as most elements' outer s, or in no orbital, as between the atoms. Most metals' empty p shells aren't projected on, so their neighbours' counts and shares take in part of that weight.", "The d shells of Y and Sc are wide enough to take in part of the neighbours' states, so their weight in the filled states can be too high.", "The remaining notes are on the crystal's structure and ground state.", "The gap in r²SCAN is typically 20 to 30% too narrow, by our tests."], "structure": {"cell": {"a": 6.65, "b": 11.531, "c": 6.524, "beta": 109.69}, "sites": [["Li", "2a", 0, 0, 0], ["Li", "4g", 0, 0.3405, 0], ["Y", "4h", 0, 0.1672, 0.5], ["Sc", "2d", 0, 0.5, 0.5], ["S", "4i", 0.2602, 0, 0.7444], ["S", "8j", 0.2418, 0.3399, 0.7467]], "relaxed_in": "r²SCAN", "starting_structure": "a calculated one from the Alexandria database"}, "values": {"filled_shells": {"Y 4d": {"electrons_per_atom": 1.8, "centre_eV": null, "lower_mark_eV": null, "upper_mark_eV": -1.2}, "Sc 3d": {"electrons_per_atom": 1.6, "centre_eV": null, "lower_mark_eV": null, "upper_mark_eV": -1.1}, "S 3p": {"electrons_per_atom": 4.9, "centre_eV": -1.85, "lower_mark_eV": -3.2, "upper_mark_eV": -0.7}}, "shares_within_0.3_eV_of_the_valence_band_top_percent": {"S 3p": 96, "Y 4d": 1, "Sc 3d": 1, "the rest": 2}, "shares_within_0.3_eV_of_the_conduction_band_bottom_percent": {"Y 4d": 44, "Sc 3d": 38, "S 3p": 9, "the rest": 9}, "shares_of_the_highest_filled_state_percent": {"S 3p": 98, "the rest": 2}, "shares_of_the_lowest_empty_state_percent": {"Y 4d": 46, "Sc 3d": 37, "S 3p": 7, "the rest": 9}}, "ground_state": {"method": "r²SCAN", "program": "our DFT code", "energy_above_hull_meV_per_atom": 7, "magnetic_order": "none"}, "notes_on_the_results": {"notes": ["Part of Y 4d lies far down, among the s bands, which pull its lower mark down to −11.5 eV, and can pull its centre too, which comes out at −3.28 eV, so neither is given as a value.", "Part of Sc 3d lies far down, among the s bands, which pull its lower mark down to −8.4 eV, and can pull its centre too, which comes out at −2.37 eV, so neither is given as a value."]}, "run_times": {"this_property": ["Our DFT code, r²SCAN single point with density of states (12 atoms, 100 k-points, 900-point k-mesh for the density of states): 15 s on 16 vCPUs (AMD EPYC)."]}}